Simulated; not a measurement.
{"formula": "Ta2V0.5Ni0.5O6", "space_group": "P4_2/mnm", "property": "random alloy", "of": {"alloy": "Ta2V1-xNixO6", "x": 0.5}, "method": {"name": "r²SCAN+U (U = 2.4 eV on Ni and 1 eV on V) on a special quasirandom cell of 108 atoms, at 0 K and without the entropy of mixing; the gap is HSE06's without spin–orbit coupling, from that cell's highest filled level to its lowest empty one", "program": "The DFT code, and icet 4.0 for the arrangement", "known_error": "In our tests on 44 magnetic insulators of 3d metals, HSE06 missed the measured gap, mostly an edge of absorption, by 0.7 eV on average, and was usually too wide."}, "notes": ["The gap is that of one small arrangement, whose outermost levels may lie on a few atoms, so it can differ in a larger cell.", "In our tests two codes' mixing energies differed by up to 1.3 meV per atom, which here would be 0.05 eV in the interaction parameter.", "r²SCAN+U can choose the wrong magnetic order for an end member, or give one to a crystal that really has none.", "The cell has only 12 shared sites, so it is a rough stand-in for a random alloy.", "The distances are means over each shared site's 6 nearest atoms.", "The formation energy is relative to bcc Ta, Ni's fitted energy, V's fitted energy and O₂'s fitted energy."], "caution": "Some of these results are doubtful; see the notes after them.", "structure": {"cell": {"a": 4.754, "c": 9.13}, "sites": [["Ta", "4e", 0, 0, 0.331], [{"V": 0.5, "Ni": 0.5}, "2a", 0, 0, 0], ["O", "4f", 0.3114, 0.3114, 0], ["O", "8j", 0.2962, 0.2962, 0.3244]], "relaxed_in": "r²SCAN+U", "starting_structure": "one between the relaxed Ta2VO6 and NiTa2O6, both begun in the structure of Ta2VO6, which is a measured one from the Crystallography Open Database"}, "values": {"band_gap_eV": 1.59, "mixing_energy_meV_per_atom": 0.6, "interaction_parameter_eV_per_shared_site": 0.021, "formation_energy_eV_per_atom": -2.913, "net_spin_moment_μB_per_atom": 0.0, "mean_sizes_of_spin_moments_in_atomic_spheres_μB": {"Ni": 1.72, "V": 2.13}, "density_g_per_cm3": 8.25, "volume_Å3_per_atom": 11.46, "volume_above_vegards_law_percent": 0.0, "mean_nearest_neighbour_distances_Å": {"V–O": 2.12, "Ni–O": 2.09}}, "ground_state": {"method": "r²SCAN+U", "program": "dft", "energy_above_hull_meV_per_atom": 15}, "notes_on_the_results": {"notes": ["Among measured and predicted phases the hull is of Ta2O5 (C2/c), TaVO4 (I4_1md), NiTa2O6 (P4_2/mnm) and Ni, and lies 14 meV per atom below the end members in this structure, from which the mixing energy is taken.", "The cell's spins were started in the antiferromagnetic order that was found for Ta2VO6. No other start was tried, so a lower state may exist, and a real alloy's spins may be disordered. The mixing energy is taken from each end member's own lowest state, which for NiTa2O6 is antiferromagnetic.", "The structure is the supercell's average, in Ta2VO6's symmetry, and the atoms lie up to 0.05 Å from its sites. A learned potential took the relaxation's first steps, and DFT finished it.", "The lowest calculated mixture of competing phases rests on the fitted energy of Ni, with which that metal's compounds are usually off by 0.1 eV for each of its atoms, and seldom by over 0.3. Alloys and other metal-rich compounds of Ni are left out in r²SCAN+U, and one of them might lower the mixture."]}, "run_times": {"this_property": ["r²SCAN+U single point, 7 runs (18 atoms): from 8 s (100 k-points, light settings) to 17 s (192 k-points, spin-polarised) on 4 vCPUs (AMD EPYC), summing to 82 s.", "r²SCAN+U single point, 6 runs (spin-polarised): from 8 s (18 atoms, 256 k-points) to 27 s (36 atoms, 64 k-points, light settings) on 16 vCPUs (AMD EPYC), summing to 93 s.", "r²SCAN+U relaxation (18 atoms, 100 k-points, spin-polarised, 6 steps): 11 s on 16 vCPUs (AMD EPYC).", "r²SCAN+U single point with band energies, 3 runs (36 atoms, spin-polarised): from 20 s (32 k-points, bands at 14 k-points) to 72 s (96 k-points, bands at 61 k-points) on 16 vCPUs (AMD EPYC), summing to 2.4 min.", "r²SCAN+U+SOC single point with band energies (36 atoms, 32 k-points, bands at 14 k-points): 4.9 min on 16 vCPUs (AMD EPYC).", "The learned potential PET-OMat, first guess at the structure, which DFT may not use (18 atoms): 9 s on 4 vCPUs (AMD EPYC).", "r²SCAN+U single point, 7 runs: from 7 s (18 atoms, 75 k-points, light settings) to 30 s (36 atoms, 32 k-points, spin-polarised, light settings) on 4 vCPUs (AMD EPYC), summing to 1.8 min.", "r²SCAN+U single point, 5 runs (spin-polarised): from 9 s (18 atoms, 192 k-points) to 6.5 min (108 atoms, 45 k-points) on 16 vCPUs (AMD EPYC), summing to 8.0 min.", "r²SCAN+U relaxation, 2 runs (spin-polarised, 5 steps): 7 s (18 atoms, 75 k-points) and 6.5 min (108 atoms, 18 k-points) on 16 vCPUs (AMD EPYC).", "r²SCAN+U single point with band energies, 5 runs (spin-polarised): from 62 s (36 atoms, 96 k-points, bands at 15 k-points) to 18 min (108 atoms, 45 k-points, bands at 88 k-points) on 16 vCPUs (AMD EPYC), summing to 41 min.", "The learned potential PET-OMat, relaxations of the shaken end members, with the choice of their supercell (108 atoms): 34 s on 4 vCPUs (Intel Xeon).", "icet and the learned potential PET-OMat, search for a special quasirandom structure, and its relaxation to start DFT from (108 atoms): 42 s on 4 vCPUs (Intel Xeon).", "HSE06 single point with band energies (108 atoms, 8 k-points, bands at 3 k-points, spin-polarised): 10 min on 32 vCPUs (AMD EPYC).", "Together these used 23 vCPU-hours.", "Of these, the runs added for a random alloy's supercell (methods run: r²SCAN+U, a learned potential, HSE06) used 21 vCPU-hours.", "A calculation may also rest on runs that weren't added for it.", "Its runs, timed or not, include those on its pure end members."]}}